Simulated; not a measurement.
{"formula": "RbKSe2", "space_group": "P-62m", "property": "spin–orbit splittings at the band edges", "method": {"name": "r²SCAN with spin–orbit coupling", "program": "dft", "known_error": "In our tests on 11 semiconductors with no atom heavier than tellurium, r²SCAN's split-off energies were typically 5% under the measured ones (in Carrier and Wei, arXiv:cond-mat/0403409), while its gaps are usually too narrow, and its spin splittings have had only one test against measurement (Sakano et al., arXiv:1205.3005)."}, "notes": ["The bands, and so the gap, were made self-consistent with spin–orbit coupling, with no atom moved."], "caution": "The crystal's structure or ground state is in some doubt; see the notes after the results.", "structure": {"cell": {"a": 9.135, "c": 5.992}, "sites": [["Rb", "3f", 0.3149, 0, 0], ["K", "3g", 0.6517, 0, 0.5], ["Se", "2e", 0, 0, 0.3003], ["Se", "4h", "1/3", "2/3", 0.2031]], "relaxed_in": "r²SCAN+rVV10", "starting_structure": "a calculated one from the Open Quantum Materials Database"}, "values": {"r²SCAN_gap_without_the_coupling_eV": 1.07, "r²SCAN_gap_with_the_coupling_eV": 0.95, "valence_top_at": "Γ", "conduction_bottom_at": "A", "valence_spin_splitting_meV": 0, "valence_spin_splitting_coefficient_α_eV_Å": "under 0.05", "conduction_spin_splitting_meV": 0, "conduction_spin_splitting_coefficient_α_eV_Å": "under 0.05"}, "ground_state": {"method": "r²SCAN+rVV10", "program": "dft", "energy_above_hull_meV_per_atom": 22, "magnetic_order": "none"}, "notes_on_the_results": {"notes": ["Without the coupling, neither edge is a threefold level that lies clear of the other bands, so no split-off energy is given.", "Spins at the valence edge: the band's two branches lie within 1 meV of each other. Near Γ they have no splitting that is linear in k, or one with a coefficient under 0.05 eV Å. The fit gives about 0.007, which is too small to be resolved here.", "Spins at the conduction edge: the band's two branches lie within 1 meV of each other. Near A they have no splitting that is linear in k, or one with a coefficient under 0.05 eV Å.", "The remaining notes are on the crystal's structure and ground state.", "Another structure of this formula, one from OQMD in space group P-62m too but with its atoms arranged differently, lies 15 meV per atom below the crystal.", "At its size, the gap in r²SCAN+rVV10 is typically 20 to 40% too narrow, by our tests, and can be under half the real one."]}, "run_times": {"this_property": ["r²SCAN single point, 2 runs (12 atoms): 13 s (112 k-points) and 20 s (36 k-points) on 4 vCPUs (Intel Xeon).", "r²SCAN single point with band energies (12 atoms, 36 k-points, bands at 45 k-points): 20 s on 16 vCPUs (Intel Xeon).", "r²SCAN single point with band energies, 2 runs (12 atoms, 36 k-points): 11 s (bands at 6 k-points) and 26 s (bands at 12 k-points) on 4 vCPUs (Intel Xeon).", "r²SCAN+SOC single point with band energies (12 atoms, 36 k-points, with a search for the band edges over many further k-points): 26 s on 16 vCPUs (AMD EPYC).", "Together these used 17 vCPU-minutes."]}}